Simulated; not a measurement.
{"formula": "Sc2Al3Ge", "space_group": "R-3m", "property": "orbital make-up of the electronic states", "method": {"name": "r²SCAN, with Löwdin's projections of the states", "program": "our DFT code", "known_error": "In our tests on 61 crystals, our DFT code and VASP agreed within 0.05 eV on a centre and 1 point on a share nine times in ten, but another choice of orbitals often changes a share by 10 to 60% of itself, and typically moves a centre by 0.1 eV, or by 0.3 for an early metal's d and 0.7 for a metal's p."}, "notes": ["Our DFT code projects the states on free atoms' orbitals, made orthogonal by Löwdin's method, and our own script averages over energy, so counts and shares are approximate.", "A shell's centre is the mean energy of the middle 80% of its filled states, over all its element's atoms, and its marks are the means around their 10% and 90% points. Its count includes its share of the bonds, so a formally empty shell has one too.", "Energies are from the Fermi level, and states are counted down to −17 eV. A shell may have gaps between its marks, so its centre is a mean and needn't be a level. Weight in a distant band can pull a mark far out, and the centre too.", "Densities of states are of both spins, and are converged to about 5%, except beside narrow peaks and in dips. Those at the Fermi level are averaged over about 0.1 eV, so beside a steep edge they take in its tail.", "The rest of the states lies in shells that aren't named, such as most elements' outer s, or in no orbital, as between the atoms. Most metals' empty p shells aren't projected on, so their neighbours' counts and shares take in part of that weight.", "The d shell of Sc is wide enough to take in part of the neighbours' states, so its weight in the filled states and at the Fermi level can be too high."], "values": {"filled_shells": {"Sc 3d": {"electrons_per_atom": 1.9, "centre_eV": -1.76, "lower_mark_eV": -5.1, "upper_mark_eV": -0.3}, "Al 3p": {"electrons_per_atom": 2.3, "centre_eV": -3.98, "lower_mark_eV": -9.2, "upper_mark_eV": -1.1}, "Ge 4s": {"electrons_per_atom": 1.3, "centre_eV": -9.17, "lower_mark_eV": -11.4, "upper_mark_eV": -3.3}, "Ge 4p": {"electrons_per_atom": 3.1, "centre_eV": -4.04, "lower_mark_eV": -7.8, "upper_mark_eV": -1.3}}, "states_at_the_fermi_level_per_eV_per_atom": 0.31, "mean_states_per_eV_per_atom_in_ranges_from_the_fermi_level": {"−1.5 to 0 eV": 0.45, "−0.3 to 0 eV": 0.32, "0 to 0.3 eV": 0.34, "0 to 1.5 eV": 0.64}, "shares_at_the_fermi_level_percent": {"Sc 3d": 64, "Al 3p": 9, "Ge 4p": 5, "Ge 4s": 1, "the rest": 20}, "states_at_the_fermi_level_per_eV_per_atom_of_its_element": {"Sc 3d": 0.59, "Al 3p": 0.055, "Ge 4s": 0.027, "Ge 4p": 0.097}}, "structure": {"cell": {"a": 5.31, "c": 12.982}, "sites": [["Sc", "6c", 0, 0, 0.3775], ["Al", "9d", 0.5, 0, 0.5], ["Ge", "3a", 0, 0, 0]], "relaxed_in": "r²SCAN", "starting_structure": "a calculated one from the Alexandria database"}, "ground_state": {"method": "r²SCAN", "program": "our DFT code", "energy_above_hull_meV_per_atom": 96, "magnetic_order": "none"}, "notes_on_the_results": {"notes": ["Within 1.5 eV of the Fermi level the density of states, per eV and atom and averaged over about 0.1 eV, is highest (0.97) at +1.40 eV. Within 1.5 eV of the Fermi level it is lowest (0.30) at −0.05 eV."]}, "run_times": {"this_property": ["Our DFT code, r²SCAN single point with density of states (6 atoms, 8×8×8 k-mesh, 15×15×15 k-mesh for the density of states): 6 s on 16 vCPUs (AMD EPYC)."]}}